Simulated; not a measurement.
{"formula": "Cu3Al", "space_group": "Pmmn", "property": "dilute substitutional solute", "of": {"solute": "Zr"}, "method": {"name": "r²SCAN supercell, relaxed in a fixed cell and corrected for its strain", "program": "dft", "known_error": "In pure non-magnetic metals, plain r²SCAN missed 22 measured heats of solution by 0.13 eV on average and up to 0.5, 32 changes of volume by 0.6 Å³ and up to 3.8, with transition metals' the worst, and 18 bindings with a vacancy by 0.07 eV and up to 0.2, and all three heats at saturation were 0.3 to 0.7 eV too high; no compound was checked."}, "notes": ["One atom of Zr took the place of one of Al or Cu in a supercell of 64 atoms that repeats every 9.8 Å, and the atoms were relaxed in the fixed cell. Each of three unlike sites was calculated.", "An element's sites are numbered in the order in which the structure lists them."], "structure": {"origin_choice": 2, "cell": {"a": 4.189, "b": 5.119, "c": 4.492}, "sites": [["Cu", "2a", 0.25, 0.25, 0.1661], ["Cu", "4e", 0.25, 0.0009, 0.6627], ["Al", "2b", 0.25, 0.75, 0.1632]], "relaxed_in": "r²SCAN", "starting_structure": "a calculated one from the Materials Project"}, "values": {"replaces": "Al", "heat_of_solution_from_its_element_eV": 0.24, "chemical_potential_of_the_replaced_atom_for_that_heat_from_its_element_eV": -0.69, "heat_of_solution_at_saturation_eV": 1.22, "change_of_volume_Å3_per_solute_atom": 9.4}, "ground_state": {"method": "r²SCAN", "program": "dft", "energy_above_hull_meV_per_atom": 0, "magnetic_order": "none"}, "notes_on_the_results": {"notes": ["Its heat of solution on Al is 0.24 eV, counted from ω-Zr (space group P6/mmm, lower in r²SCAN than its usual form). That is for the growth of the host that favours the solute most, with a chemical potential, counted from the element at 0 K, of −0.69 eV for Al, in equilibrium with solid Cu₁₀Al₃ (structure by analogy). The heat would be 0.89 eV on Cu2 and 0.99 eV on Cu1, in the growth that favours each. So those differences needn't be site preferences. The Zr prefers the site of Al to that of Cu2 by 0.69 eV where the host is grown poorest in Al, and the site of Al to that of Cu2 by 0.56 eV where it is poorest in Cu. At saturation the heat on Al is 1.22 eV, with chemical potentials, counted from the elements at 0 K, of −0.98 eV for Zr and −0.69 eV for Al, in equilibrium with solid Cu₁₀Al₃ (structure by analogy) and solid Zr₆Cu₁₆Al₇ from the Materials Project. That heat depends on how stable solid Cu₁₀Al₃ really is, for which only a predicted structure was used. The higher the heat at saturation, the less dissolves.", "With the Zr on Al, relaxing moves the nearest atoms: 12 Cu by 0.09 Å outwards on average. The Zr ends 0.05 Å off the site, and as nearest neighbours has 12 Cu at 2.63 to 2.68 Å. By the cell's stress and the host's bulk modulus, each atom of Zr would swell the crystal by 9.4 Å³, or 78% of a mean atom's volume. For the fixed cell's strain, 0.03 eV has been taken off its energy there. For a large misfit, larger cells changed the heats by up to 0.2 eV in our three tests, and may change them by more. The Zr has next to no moment.", "On Cu2 the Zr would change the volume by +14.5 Å³, and has 8 Cu at 2.63 to 2.68 Å and 4 Al at 2.73 to 2.77 Å. On Cu1 it would change the volume by +14.9 Å³, and has 8 Cu at 2.61 to 2.72 Å and 4 Al at 2.72 to 2.80 Å.", "No site between the atoms was calculated. Each cell was relaxed again after the Zr had been pushed 0.3 Å off its place, so that no symmetry could hold it. That gained no more than 0.02 eV. A lower form may still have been missed. Zero-point motion and the entropy of vibrations are left out."]}, "run_times": {"this_property": ["Choice of a supercell: 3 s on 16 vCPUs (AMD EPYC).", "r²SCAN single point (8 atoms, 1,728 k-points): 33 s on 4 vCPUs (Intel Xeon 6975P-C).", "r²SCAN single point, 8 runs: from 13 s (8 atoms, 1,728 k-points) to 4.7 min (64 atoms, 6×6×6 k-mesh) on 16 vCPUs, summing to 19 min.", "r²SCAN relaxation in a fixed cell, 9 runs (64 atoms, 3×3×3 k-mesh): from 79 s (4 steps) to 2.6 min (5 steps) on 16 vCPUs (AMD EPYC), summing to 16 min.", "Together these used 9.5 vCPU-hours.", "Its runs, timed or not, include those on the perfect crystal, but not any shared ones behind its elements' energies and its competing phases."]}}